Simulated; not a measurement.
{"formula": "Cs3I2Cl", "space_group": "P-3m1", "property": "orbital make-up of the electronic states", "method": {"name": "r²SCAN+rVV10, with Löwdin's projections of the states", "program": "our DFT code", "known_error": "In our tests on 61 crystals, our DFT code and VASP agreed within 0.05 eV on a centre and 1 point on a share nine times in ten, but another choice of orbitals often changes a share by 10 to 60% of itself, and typically moves a centre by 0.1 eV, or by 0.3 for an early metal's d and 0.7 for a metal's p."}, "notes": ["Our DFT code projects the states on free atoms' orbitals, made orthogonal by Löwdin's method, and our own script averages over energy, so counts and shares are approximate.", "A shell's centre is the mean energy of the middle 80% of its filled states, over all its element's atoms, and its marks are the means around their 10% and 90% points. Its count includes its share of the bonds, so a formally empty shell has one too.", "Energies are from the valence-band top, and states are counted down to −17 eV. A shell may have gaps between its marks, so its centre is a mean and needn't be a level. Weight in a distant band can pull a mark far out, and the centre too.", "The shares of the highest filled and the lowest empty state are means over any states that are degenerate with them. Those within 0.3 eV can differ, since a flatter band nearby can outweigh that state.", "The empty d shell of Cs isn't projected on, so the other atoms' shares take in part of that weight.", "These states are calculated without spin–orbit coupling, which would split Cs 5p and I 5p.", "The remaining notes are on the crystal's structure and ground state.", "The gap of a halide in r²SCAN+rVV10 is typically 25 to 35% too narrow, by our tests.", "With spin–orbit coupling a gap in r²SCAN+rVV10 is usually too narrow, so it needn't be nearer the real one than the gap without."], "caution": "Some of these results are doubtful; see the notes after them.", "values": {"filled_shells": {"Cs 5p": {"electrons_per_atom": 6.0, "centre_eV": -6.82, "lower_mark_eV": -7.0, "upper_mark_eV": -6.7}, "I 5p": {"electrons_per_atom": 5.8, "centre_eV": -0.31, "lower_mark_eV": -0.6, "upper_mark_eV": -0.1}, "Cl 3p": {"electrons_per_atom": 5.8, "centre_eV": -1.21, "lower_mark_eV": -1.3, "upper_mark_eV": -1.0}}, "shares_within_0.3_eV_of_the_valence_band_top_percent": {"I 5p": 96, "Cl 3p": 1, "the rest": 3}, "shares_within_0.3_eV_of_the_conduction_band_bottom_percent": {"I 5p": 1, "the rest": 98}, "shares_of_the_highest_filled_state_percent": {"I 5p": 97, "Cl 3p": 1, "the rest": 2}, "shares_of_the_lowest_empty_state_percent": {"the rest": 100}}, "structure": {"cell": {"a": 5.241, "c": 12.817}, "sites": [["Cs", "1a", 0, 0, 0], ["Cs", "2d", "1/3", "2/3", 0.3613], ["I", "2d", "1/3", "2/3", 0.819], ["Cl", "1b", 0, 0, 0.5]], "relaxed_in": "r²SCAN+rVV10", "starting_structure": "a calculated one from the Open Quantum Materials Database"}, "ground_state": {"method": "r²SCAN+rVV10", "program": "our DFT code", "energy_above_hull_meV_per_atom": 49, "magnetic_order": "none"}, "notes_on_the_results": {"notes": ["The highest energy at which Cs 5p holds most of the states is −6.64 eV, and the next band begins 5.30 eV above that.", "The rest of the states lies in shells that aren't named, such as most elements' outer s, or in no orbital, as between the atoms. At the conduction-band bottom it is so large that the named shells are a poor description. Most metals' empty p shells aren't projected on, so their neighbours' counts and shares take in part of that weight."]}, "run_times": {"this_property": ["Our DFT code, r²SCAN+rVV10 single point with density of states (6 atoms, 108 k-points, 720-point k-mesh for the density of states): 20 s on 16 vCPUs (Intel Xeon)."]}}